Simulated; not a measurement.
{"formula": "Tl", "space_group": "P6_3/mmc", "property": "the elastic constants, and the bulk, shear and Young's moduli", "method": {"name": "small strains, starting from the crystal as relaxed in PBE", "program": "our DFT code", "run_in": "PBE", "as_run": ["Our DFT code strained the relaxed crystal, in PBE."], "in_general": "The cell is strained slightly along each independent direction, its atoms are relaxed, and the elastic constants are read from the stresses, in the ground state's own method and magnetic order. The moduli are Hill's means for a dense polycrystal at 0 K. They say how a perfect crystal gives at first, and nothing of when it yields or breaks. Our DFT code, VASP or ABINIT gives the forces and stresses, and our own scripts fit the constants to them. Outside our DFT code they also relax the atoms, and they correct VASP's stress for its cutoff."}, "notes": ["Our DFT code strained the relaxed crystal, in PBE."], "structure": {"cell": {"a": 3.587, "c": 5.633}, "sites": [["Tl", "2c", "1/3", "2/3", 0.25]], "relaxed_in": "PBE", "starting_structure": "a measured one from the Crystallography Open Database"}, "values": {"bulk_modulus_in_GPa": 27, "shear_modulus_in_GPa": 6, "Young's_modulus_in_GPa": 17}, "notes_on_the_results": {"notes": ["Elastic constants in GPa (atoms relaxed under strains of about 2%, x along a and y in the plane of a and b): C₁₁ = 32.1, C₁₂ = 24.5, C₁₃ = 21.4, C₃₃ = 45.8, C₄₄ = 7.7.", "A polycrystal, by Hill's mean: bulk modulus 27.0 GPa, shear modulus 6.2 GPa, Young's modulus 17.2 GPa, Poisson's ratio 0.39."]}, "run_times": {"this_calculation": ["Our DFT code, PBE relaxation in a fixed cell for the elastic constants, 2 runs (2 atoms, 7,935 k-points, 1 step): 4 to 11 s each on 4 vCPUs (AMD EPYC).", "Our DFT code, PBE relaxation in a fixed cell for the elastic constants, 2 runs (2 atoms, 7,935 k-points): 11 s (3 steps) and 25 s (4 steps) on 16 vCPUs (AMD EPYC).", "Together these used 11 vCPU-minutes."]}}